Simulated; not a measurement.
{"subject": "A step of wet etching: the Si–N bond of Si(NHSiH₃)₂F–NHSiH₃, attacked in water by F⁻ with NH₄⁺, with 3 further water molecules", "context": "The cluster is a free molecule that stands for one site of silicon nitride, with no lattice to hold it. The etchant is met in ammonium fluoride. Clusters and etchants are crossed systematically, so this needn't be a workable etch, and one step's rate isn't a film's etch rate.", "cluster_smiles": "F[Si:1](N[SiH3])(N[SiH3])[NH:2][SiH3]", "etchant_smiles": "[F-:3].[NH4+]", "numbered_atoms": "1 is the centre, 2 leaves it, and 3 or an atom like it attacks. Protons on N, O, S and halogens are free to move, so the names are of the starting forms.", "total_charge": 0, "method": {"search": "A learned potential (OrbMol-v2), with a correction for the solvent that we fitted to DFT, searched at random for the complexes, intermediates and saddles, with protons passing directly or by way of the other molecules. It kept only paths on which the named etchant breaks the named bond, though a water may bind the centre too, and which leave the cluster's other bonds whole. So an attack by another of the molecules, on another bond or on a capping group may be faster. Most of that search ran on a quicker network that we taught to copy the potential, which then refined the lowest. All structures are closed shells, so no path by way of radicals, or of the solid's own electrons and holes, was searched.", "structures_and_vibrations": "B3LYP-D4 in PySCF, in a C-PCM continuum of water with SMD's radii (but at least 2 Å for metals), then converged the lowest candidates, followed each saddle downhill to both its ends by relaxations in short steps, and gave the vibrations, by differences of its forces. Its basis is def2-SVP on H to F, and def2-TZVP on heavier atoms without the main groups' f functions, with diffuse functions on N, chalcogens and halogens. Every structure, vibration and energy here is from DFT or beyond. ", "energies": "Final energies are single points by PySCF, in the def2-TZVPD basis with density fitting, in SMD's continuum of water at 25 °C, with SMD18's radii for Br and I and at least 2 Å for each metal. Elements past Kr have def2's scalar-relativistic core potentials, and there is no other relativity, no spin–orbit coupling and no counterpoise correction. The second continuum is C-PCM, with 1.2 times the van der Waals radii (1.32 Å for H, and at least 2.4 Å for metals) and no surface tensions. The values in a vacuum are on the same structures. There most ions with two or more negative charges don't bind their last electrons, which only the basis holds in. CCSD(T) is a composite estimate of its basis limit in a vacuum, with ωB97M-V's solvation energy added: Hartree–Fock in quadruple zeta, MP2's correlation extrapolated from triple and quadruple zeta (both by PySCF), and Psi4's DLPNO-CCSD(T) less its local MP2 in triple zeta, with its normal cut-offs, but for a tight one on pairs and looser ones on triples. The bases are jun-cc-pV(n+d)Z for H, B to F and Al to Cl, cc-pwCVnZ for the d block, and aug-cc-pwCVnZ less its highest diffuse shell for the heavier p block, with core potentials from Cu on. The d block's outer cores and the heavier p block's d shells are correlated, and other cores are frozen. On 14 small reactions of ours, the local approximation was 0.014 eV (0.6% of their mean size) from canonical CCSD(T) on average, and at most 0.04 eV (3%), and bound every complex a little too weakly.", "charges_and_bond_orders": "Charges, Wiberg's bond orders (both in intrinsic atomic orbitals) and frontier levels are ωB97M-V's in SMD. Atoms are numbered by their lines in that point's own structure, and angles are in degrees.", "free_energies": "A free energy adds to each method's energy the zero-point and thermal terms of a rigid rotor and harmonic oscillator, with Grimme's free-rotor entropy for soft modes, at 1 mol/L. Each state is the lowest arrangement that was found for it, with no symmetry number or entropy of conformers, so values are for one bond. Changes of conformer and of hydrogen bonds, the moves of protons away from an intermediate's centre or within the reactants' and products' complexes, and a metal's uptake of water are all taken to be fast.", "barriers_and_rates": "The barrier is the largest rise in free energy along the path, from the separate reactants, their complex, or any intermediate that is reached before that rise's top. B3LYP-D4, with estimated thermal terms, judges which minima off the path are so reached. But where such a minimum seemed deep enough to raise the barrier, and its way in lay within about 30 kJ/mol of that top, ωB97M-V at 25 °C settles it for all methods. Every method's barrier is along the path that is lowest by ωB97M-V, which needn't be its own lowest. Rates are Eyring's, with no tunnelling or recrossing. The continuum is that of pure water at 25 °C at every temperature, which is a rough stand-in for a hot or concentrated bath, and its own entropy is counted in the energy. Bringing molecules together costs a gas's entropy here, so a barrier from the separate reactants probably grows too fast with temperature, by roughly 15 kJ/mol in 100 K, and these rates give no reliable activation energy."}, "known_errors": "These calculations missed their check against measurements, in every method. On 31 measured rates of molecules in water, ωB97M-V's barriers are 13 kJ/mol (17%) off on average, which is over a hundredfold in rate. It orders 49 of 53 clearly different pairs of molecules' rates rightly, but its differences are about as far off as the measured ones are large. Against 19 etch rates of Si, Ge and their compounds, each taken as one site's barrier, it's 27 kJ/mol (30%) off, and orders only 16 of 21 clear pairs rightly, so it doesn't predict selectivities. Its 22 activation energies are 30 kJ/mol (51%) too low on average. No molecule tested an oxidation, fluoride's attack on Si, or any bond of Si or Ge but Si–O, and nothing tested HfO₂, ZrO₂, a low-k film or any III–V compound but AlN. For Si–N bonds, ωB97M-V's barriers are 38 kJ/mol (40%) too low on average against six etch rates of silicon nitride, and they wrongly make it faster than silica in dilute HF. In our own tests, three new searches in place of the one, with an earlier and less thorough way of following them up, moved 102 barriers by 4 kJ/mol (6%) on average, 13 of them by over 10, and by at most 26. Converging and vibrating the structures again in a triple-zeta basis on every atom moved 21 smaller cases' barriers by 1.2 kJ/mol (1.4%) on average, and by at most 4. The forces leave out the grid's response. Adding it, on a finer grid, moved 34 structures' free energies by 0.3 kJ/mol on average (0.4% of a typical barrier), and by at most 3.", "separate_reactants": {"about": "The zero of every level is the cluster alone at 1 mol/L, and the etchant together with its waters at 1 mol/L, each in the continuum. That leaves out the coming together of F⁻ and NH₄⁺ from a dilute bath, whose free energy is −6 kJ/mol by ωB97M-V at 1 mol/L, from three waters round each. The etchant's waters are arranged as in a further search, for forms with fewer hydrogen bonds, whose softer vibrations lower the free energy. ", "cluster": {"centre": "Si2", "centre's_charge": 1.86, "centre's_neighbours": [{"atoms": "Si2–N7", "group": "NH(Si), which leaves", "length_ang": 1.703, "bond_order": 0.79, "charge": -1.2, "hydrogen_bonds_accepted": 0}, {"atoms": "Si2–F1", "group": "F", "length_ang": 1.627, "bond_order": 0.61, "charge": -0.59, "hydrogen_bonds_accepted": 0, "angle_from_the_leaving_atom": 109}, {"atoms": "Si2–N3", "group": "NH(Si)", "length_ang": 1.703, "bond_order": 0.79, "charge": -1.2, "hydrogen_bonds_accepted": 0, "angle_from_the_leaving_atom": 111}, {"atoms": "Si2–N5", "group": "NH(Si)", "length_ang": 1.704, "bond_order": 0.79, "charge": -1.2, "hydrogen_bonds_accepted": 0, "angle_from_the_leaving_atom": 110}], "highest_filled_eV": -10.02, "lowest_empty_eV": 0.86}, "etchant_with_its_waters": {"molecules": "F⁻ + NH₄⁺ + 3 H₂O", "highest_filled_eV": -11.274, "imaginary_modes_counted_as_real_per_cm": ["50i", "33i", "23i", "15i"]}}, "mechanism": "associative: the centre takes a new group, and the bond breaks afterwards", "lowest_path_found": [{"point": "the reactants' complex", "molecules": "Si₄H₁₂N₃F + F⁻ + NH₄⁺ + 3 H₂O", "free_energy_at_25_C_kJ_per_mol": {"ωB97M-V": 35.6, "PBE0-D3(BJ)": 30.8, "r²SCAN-D4": 29.2, "LC-ωPBE-D3(BJ)": 39.4, "ωB97M-V in C-PCM": 33.2}, "energy_without_thermal_terms_by_ωB97M-V_kJ_per_mol": -40.1, "centre": "Si2", "centre's_charge": 1.82, "centre's_neighbours": [{"atoms": "Si2–N7", "group": "NH(Si), which leaves", "length_ang": 1.706, "bond_order": 0.8, "charge": -1.2, "hydrogen_bonds_accepted": 0}, {"atoms": "Si2–F1", "group": "F", "length_ang": 1.641, "bond_order": 0.58, "charge": -0.58, "hydrogen_bonds_accepted": 1, "angle_from_the_leaving_atom": 107}, {"atoms": "Si2–N3", "group": "NH(Si)", "length_ang": 1.695, "bond_order": 0.82, "charge": -1.2, "hydrogen_bonds_accepted": 0, "angle_from_the_leaving_atom": 110}, {"atoms": "Si2–N5", "group": "NH(Si)", "length_ang": 1.71, "bond_order": 0.78, "charge": -1.2, "hydrogen_bonds_accepted": 0, "angle_from_the_leaving_atom": 115}]}, {"point": "saddle 1", "what": "Between the two ends of its descents, Si2–F9 forms.", "unstable_mode_per_cm": "76i", "that_mode_mostly_changes": ["Si2–F9"], "free_energy_at_25_C_kJ_per_mol": {"ωB97M-V": 54.7, "PBE0-D3(BJ)": 57.4, "r²SCAN-D4": 49.3, "LC-ωPBE-D3(BJ)": 62.5, "ωB97M-V in C-PCM": 54.1}, "energy_without_thermal_terms_by_ωB97M-V_kJ_per_mol": -27.7, "centre": "Si2", "centre's_charge": 1.83, "centre's_neighbours": [{"atoms": "Si2–N7", "group": "NH(Si), which leaves", "length_ang": 1.708, "bond_order": 0.79, "charge": -1.19, "hydrogen_bonds_accepted": 0}, {"atoms": "Si2–F1", "group": "F", "length_ang": 1.647, "bond_order": 0.57, "charge": -0.6, "hydrogen_bonds_accepted": 0, "angle_from_the_leaving_atom": 104}, {"atoms": "Si2–N3", "group": "NH(Si)", "length_ang": 1.725, "bond_order": 0.74, "charge": -1.18, "hydrogen_bonds_accepted": 1, "angle_from_the_leaving_atom": 114}, {"atoms": "Si2–N5", "group": "NH(Si)", "length_ang": 1.709, "bond_order": 0.78, "charge": -1.18, "hydrogen_bonds_accepted": 0, "angle_from_the_leaving_atom": 117}, {"atoms": "Si2–F9", "group": "F", "length_ang": 2.641, "bond_order": 0.08, "charge": -0.69, "hydrogen_bonds_accepted": 2, "angle_from_the_leaving_atom": 80}]}, {"point": "intermediate 1", "what": "an adduct", "molecules": "Si₄H₁₂N₃F₂⁻ + NH₄⁺ + 3 H₂O", "free_energy_at_25_C_kJ_per_mol": {"ωB97M-V": 16.3, "PBE0-D3(BJ)": 22.1, "r²SCAN-D4": 13.2, "LC-ωPBE-D3(BJ)": 26.9, "ωB97M-V in C-PCM": 11.0}, "energy_without_thermal_terms_by_ωB97M-V_kJ_per_mol": -71.7, "centre": "Si2", "centre's_charge": 1.81, "centre's_neighbours": [{"atoms": "Si2–N7", "group": "NH(Si), which leaves", "length_ang": 1.767, "bond_order": 0.68, "charge": -1.16, "hydrogen_bonds_accepted": 1}, {"atoms": "Si2–F1", "group": "F", "length_ang": 1.763, "bond_order": 0.44, "charge": -0.63, "hydrogen_bonds_accepted": 1, "angle_from_the_leaving_atom": 91}, {"atoms": "Si2–N3", "group": "NH(Si)", "length_ang": 1.739, "bond_order": 0.74, "charge": -1.18, "hydrogen_bonds_accepted": 0, "angle_from_the_leaving_atom": 118}, {"atoms": "Si2–N5", "group": "NH(Si)", "length_ang": 1.741, "bond_order": 0.74, "charge": -1.18, "hydrogen_bonds_accepted": 0, "angle_from_the_leaving_atom": 120}, {"atoms": "Si2–F9", "group": "F", "length_ang": 1.762, "bond_order": 0.41, "charge": -0.63, "hydrogen_bonds_accepted": 0, "angle_from_the_leaving_atom": 89}]}, {"point": "saddle 2", "what": "Between the two ends of its descents, H22 moves from N10 to N7.", "unstable_mode_per_cm": "1012i", "that_mode_mostly_changes": ["N10–H22", "N7–H22"], "free_energy_at_25_C_kJ_per_mol": {"ωB97M-V": 37.5, "PBE0-D3(BJ)": 36.0, "r²SCAN-D4": 26.8, "LC-ωPBE-D3(BJ)": 42.2, "ωB97M-V in C-PCM": 39.5}, "energy_without_thermal_terms_by_ωB97M-V_kJ_per_mol": -38.6, "centre": "Si2", "centre's_charge": 1.82, "centre's_neighbours": [{"atoms": "Si2–N7", "group": "NH₂(Si), which leaves", "length_ang": 1.822, "bond_order": 0.58, "charge": -1.04, "hydrogen_bonds_accepted": 0}, {"atoms": "Si2–F1", "group": "F", "length_ang": 1.741, "bond_order": 0.44, "charge": -0.63, "hydrogen_bonds_accepted": 0, "angle_from_the_leaving_atom": 89}, {"atoms": "Si2–N3", "group": "NH(Si)", "length_ang": 1.728, "bond_order": 0.77, "charge": -1.17, "hydrogen_bonds_accepted": 0, "angle_from_the_leaving_atom": 117}, {"atoms": "Si2–N5", "group": "NH(Si)", "length_ang": 1.74, "bond_order": 0.76, "charge": -1.16, "hydrogen_bonds_accepted": 1, "angle_from_the_leaving_atom": 115}, {"atoms": "Si2–F9", "group": "F", "length_ang": 1.749, "bond_order": 0.46, "charge": -0.63, "hydrogen_bonds_accepted": 1, "angle_from_the_leaving_atom": 90}], "other_changing_bonds": [{"atoms": "N7–H22", "length_ang": 1.26, "bond_order": 0.46}, {"atoms": "N10–H22", "length_ang": 1.347, "bond_order": 0.39}]}, {"point": "intermediate 2", "what": "an adduct", "molecules": "Si₄H₁₃N₃F₂ + NH₃ + 3 H₂O", "free_energy_at_25_C_kJ_per_mol": {"ωB97M-V": 30.7, "PBE0-D3(BJ)": 34.8, "r²SCAN-D4": 28.6, "LC-ωPBE-D3(BJ)": 40.1, "ωB97M-V in C-PCM": 26.9}, "energy_without_thermal_terms_by_ωB97M-V_kJ_per_mol": -54.3, "centre": "Si2", "centre's_charge": 1.83, "centre's_neighbours": [{"atoms": "Si2–N7", "group": "NH₂(Si), which leaves", "length_ang": 1.867, "bond_order": 0.52, "charge": -0.95, "hydrogen_bonds_accepted": 0}, {"atoms": "Si2–F1", "group": "F", "length_ang": 1.71, "bond_order": 0.49, "charge": -0.65, "hydrogen_bonds_accepted": 0, "angle_from_the_leaving_atom": 88}, {"atoms": "Si2–N3", "group": "NH(Si)", "length_ang": 1.737, "bond_order": 0.76, "charge": -1.16, "hydrogen_bonds_accepted": 1, "angle_from_the_leaving_atom": 116}, {"atoms": "Si2–N5", "group": "NH(Si)", "length_ang": 1.725, "bond_order": 0.78, "charge": -1.17, "hydrogen_bonds_accepted": 0, "angle_from_the_leaving_atom": 115}, {"atoms": "Si2–F9", "group": "F", "length_ang": 1.737, "bond_order": 0.44, "charge": -0.63, "hydrogen_bonds_accepted": 0, "angle_from_the_leaving_atom": 87}], "imaginary_modes_counted_as_real_per_cm": ["41i"]}, {"point": "saddle 3", "what": "Between the two ends of its descents, Si2–N7 breaks.", "unstable_mode_per_cm": "93i", "that_mode_mostly_changes": ["Si2–N7"], "free_energy_at_25_C_kJ_per_mol": {"ωB97M-V": 46.2, "PBE0-D3(BJ)": 53.7, "r²SCAN-D4": 45.7, "LC-ωPBE-D3(BJ)": 62.8, "ωB97M-V in C-PCM": 39.0}, "energy_without_thermal_terms_by_ωB97M-V_kJ_per_mol": -24.3, "centre": "Si2", "centre's_charge": 1.9, "centre's_neighbours": [{"atoms": "Si2–N7", "group": "NH₂(Si), which leaves", "length_ang": 2.608, "bond_order": 0.16, "charge": -1.0, "hydrogen_bonds_accepted": 0}, {"atoms": "Si2–F1", "group": "F", "length_ang": 1.621, "bond_order": 0.61, "charge": -0.57, "hydrogen_bonds_accepted": 0, "angle_from_the_leaving_atom": 78}, {"atoms": "Si2–N3", "group": "NH(Si)", "length_ang": 1.695, "bond_order": 0.83, "charge": -1.18, "hydrogen_bonds_accepted": 0, "angle_from_the_leaving_atom": 82}, {"atoms": "Si2–N5", "group": "NH(Si)", "length_ang": 1.709, "bond_order": 0.78, "charge": -1.19, "hydrogen_bonds_accepted": 1, "angle_from_the_leaving_atom": 83}, {"atoms": "Si2–F9", "group": "F", "length_ang": 1.647, "bond_order": 0.57, "charge": -0.59, "hydrogen_bonds_accepted": 0, "angle_from_the_leaving_atom": 174}]}, {"point": "the products' complex", "molecules": "Si₃H₉N₂OF₂⁻ + SiH₅N + NH₄⁺ + 2 H₂O", "free_energy_at_25_C_kJ_per_mol": {"ωB97M-V": -14.2, "PBE0-D3(BJ)": -7.0, "r²SCAN-D4": -18.6, "LC-ωPBE-D3(BJ)": -1.8, "ωB97M-V in C-PCM": -21.4}, "energy_without_thermal_terms_by_ωB97M-V_kJ_per_mol": -101.4, "centre": "Si2", "centre's_charge": 1.85, "centre's_neighbours": [{"atoms": "Si2–N7", "group": "NH₂(Si), which leaves", "length_ang": 3.923, "bond_order": 0, "charge": -1.0, "hydrogen_bonds_accepted": 1}, {"atoms": "Si2–F1", "group": "F", "length_ang": 1.757, "bond_order": 0.44, "charge": -0.62, "hydrogen_bonds_accepted": 2}, {"atoms": "Si2–N3", "group": "NH(Si)", "length_ang": 1.735, "bond_order": 0.74, "charge": -1.19, "hydrogen_bonds_accepted": 0}, {"atoms": "Si2–N5", "group": "NH(Si)", "length_ang": 1.735, "bond_order": 0.74, "charge": -1.18, "hydrogen_bonds_accepted": 0}, {"atoms": "Si2–F9", "group": "F", "length_ang": 1.748, "bond_order": 0.44, "charge": -0.64, "hydrogen_bonds_accepted": 0}, {"atoms": "Si2–O12", "group": "OH", "length_ang": 1.697, "bond_order": 0.66, "charge": -0.88, "hydrogen_bonds_accepted": 1}]}], "barrier": {"at_25_C_kJ_per_mol": {"ωB97M-V": 54.7, "PBE0-D3(BJ)": 57.4, "r²SCAN-D4": 49.3, "LC-ωPBE-D3(BJ)": 62.8, "ωB97M-V in C-PCM": 54.1}, "range_over_the_methods_kJ_per_mol": 13.5, "that_range_as_percent_of_ωB97M-V's_barrier": 25, "by_ωB97M-V_it_runs": "from the separate reactants to saddle 1", "its_parts_by_ωB97M-V_kJ_per_mol": {"energy_in_a_vacuum": -110.2, "the_continuum": 82.5, "zero_point_energy": 14.4, "thermal_enthalpy": -6.5, "minus_T_times_entropy": 74.4}, "the_same_rise_by_the_structures'_B3LYP-D4_kJ_per_mol": 64.0}, "rates": [{"celsius": 25, "barrier_by_ωB97M-V_kJ_per_mol": 54.7, "log10_of_the_rate_per_second_with_1_mol_per_L_of_etchant_with_its_parts_together": {"ωB97M-V": 3.2, "PBE0-D3(BJ)": 2.7, "r²SCAN-D4": 4.2, "LC-ωPBE-D3(BJ)": 1.8, "ωB97M-V in C-PCM": 3.3}}, {"celsius": 80, "barrier_by_ωB97M-V_kJ_per_mol": 67.5, "log10_of_the_rate_per_second_with_1_mol_per_L_of_etchant_with_its_parts_together": {"ωB97M-V": 2.9, "PBE0-D3(BJ)": 2.5, "r²SCAN-D4": 3.7, "LC-ωPBE-D3(BJ)": 1.7, "ωB97M-V in C-PCM": 3.0}}], "net_reaction": {"about": "That bond's reaction with the neutral reagent, between separate molecules in the continuum with no explicit water, each at 1 mol/L but for water, which is pure. Against eight measured equilibria, ωB97M-V's net reactions are 28 kJ/mol (109%) too favourable for the four in which HF replaces a borate's OH, and 6 (47%) off on average for the rest. Against the NBS tables (Wagman et al., J. Phys. Chem. Ref. Data 11, Suppl. 2, 1982), ωB97M-V in SMD hydrates a lone HF 14 kJ/mol (43%) too weakly, and a water 4 kJ/mol (16%) too strongly, which by itself makes the side with HF too high.", "smiles": "F + F[Si](N[SiH3])(N[SiH3])N[SiH3] >> F[Si](F)(N[SiH3])N[SiH3] + N[SiH3]", "free_energy_at_25_C_kJ_per_mol": {"ωB97M-V": -67.5, "PBE0-D3(BJ)": -61.6, "r²SCAN-D4": -72.6, "LC-ωPBE-D3(BJ)": -59.2, "CCSD(T)": -67.9, "ωB97M-V in C-PCM": -68.1}, "energy_without_thermal_terms_by_ωB97M-V_kJ_per_mol": -60.4}, "starts_in_the_search": 9872, "series": ["SiF–NHSiH₃, with F or NHSiH₃ on the centre, in which what changes is the number of NHSiH₃ groups on the centre", "Si(NHSiH₃)₂F–NHSiH₃ with each etchant"], "structures_ang": {"the separate cluster": ["F 2.335 0.497 1.567", "Si 1.005 0.212 0.675", "N 0.763 -1.472 0.594", "Si -0.725 -2.318 0.884", "N 1.253 0.856 -0.883", "Si 0.947 0.055 -2.392", "N -0.323 0.971 1.425", "Si -1.495 1.994 0.653", "H 1.566 -2.056 0.354", "H -1.124 -2.294 2.315", "H -0.524 -3.727 0.468", "H -1.836 -1.725 0.099", "H 1.613 1.810 -0.951", "H 1.922 -1.033 -2.667", "H 1.054 1.072 -3.465", "H -0.410 -0.544 -2.410", "H -0.460 0.817 2.426", "H -0.924 3.302 0.241", "H -2.584 2.236 1.629", "H -2.053 1.347 -0.560"], "the reactants' complex": ["F -1.446 -1.584 0.355", "Si -1.078 0.014 0.369", "N -0.367 0.457 -1.105", "Si -1.152 1.160 -2.476", "N -2.608 0.746 0.581", "Si -2.946 2.391 1.006", "N 0.030 0.262 1.642", "Si -0.265 0.104 3.342", "F 2.481 -0.055 -1.294", "N 2.215 -1.921 0.560", "O 2.478 1.722 0.651", "O 1.627 -1.841 -3.019", "O 0.386 -3.375 -1.089", "H 0.644 0.286 -1.212", "H -0.155 1.243 -3.572", "H -1.667 2.526 -2.193", "H -2.309 0.347 -2.934", "H -3.419 0.137 0.454", "H -1.655 3.119 0.990", "H -3.884 3.016 0.040", "H -3.548 2.507 2.360", "H 0.861 0.816 1.379", "H -1.400 -0.832 3.524", "H -0.615 1.399 3.984", "H 0.939 -0.431 4.027", "H 1.603 -2.625 0.092", "H 2.439 -1.172 -0.155", "H 1.695 -1.489 1.333", "H 3.066 -2.363 0.918", "H 2.517 1.114 -0.133", "H 2.176 2.570 0.295", "H 1.970 -1.117 -2.431", "H 1.059 -1.396 -3.666", "H -0.396 -2.893 -0.774", "H 0.726 -2.842 -1.849"], "saddle 1": ["F -2.592 1.027 0.876", "Si -0.990 0.746 0.616", "N -0.691 1.749 -0.756", "Si -1.500 3.243 -1.128", "N -1.039 -0.942 0.351", "Si -2.422 -1.954 0.118", "N -0.229 1.292 2.044", "Si 1.248 2.161 2.269", "F 1.541 0.360 -0.029", "N 2.355 -1.590 1.456", "O -1.073 -0.015 -3.056", "O 1.364 -1.164 -2.147", "O 1.427 -3.388 -0.562", "H 0.305 1.734 -0.994", "H -1.529 4.193 0.016", "H -2.902 2.976 -1.528", "H -0.776 3.878 -2.256", "H -0.150 -1.373 0.109", "H -3.308 -1.959 1.310", "H -3.254 -1.536 -1.044", "H -1.933 -3.333 -0.126", "H -0.682 0.986 2.907", "H 1.513 3.048 1.115", "H 2.440 1.308 2.517", "H 1.085 3.005 3.485", "H 2.116 -2.410 0.859", "H 2.070 -0.714 0.908", "H 1.836 -1.640 2.339", "H 3.358 -1.584 1.659", "H -1.891 -0.527 -2.960", "H -1.057 0.580 -2.269", "H 1.464 -0.540 -1.378", "H 0.502 -0.908 -2.541", "H 2.013 -4.053 -0.953", "H 1.380 -2.654 -1.229"], "intermediate 1": ["F -0.824 0.777 -1.649", "Si -1.062 0.742 0.098", "N 0.377 1.687 0.349", "Si 1.098 2.094 1.855", "N -2.626 1.487 -0.075", "Si -3.683 1.997 1.181", "N -0.915 -1.018 0.099", "Si -1.611 -2.044 1.313", "F -1.306 0.684 1.842", "N 1.479 -0.196 -2.823", "O 1.857 -1.575 0.359", "O 3.409 0.388 -0.791", "O 1.627 -2.944 -2.036", "H 0.897 1.960 -0.482", "H 1.483 0.917 2.681", "H 2.347 2.850 1.560", "H 0.253 2.966 2.714", "H -2.919 1.705 -1.025", "H -3.080 2.992 2.110", "H -4.212 0.890 2.021", "H -4.853 2.654 0.534", "H -0.921 -1.433 -0.833", "H -1.609 -3.429 0.766", "H -3.013 -1.709 1.671", "H -0.809 -2.053 2.561", "H 2.260 0.154 -2.228", "H 0.586 0.205 -2.473", "H 1.627 0.066 -3.802", "H 1.451 -1.233 -2.723", "H 2.037 -1.924 1.244", "H 0.899 -1.302 0.362", "H 2.935 -0.304 -0.270", "H 4.285 0.014 -0.969", "H 0.797 -3.444 -2.029", "H 1.737 -2.620 -1.112"], "saddle 2": ["F 0.479 1.761 -0.745", "Si 0.898 0.091 -0.488", "N 2.522 0.567 -0.141", "Si 3.208 2.146 -0.283", "N 0.200 -0.313 -2.029", "Si -0.292 0.821 -3.246", "N -0.265 0.055 0.915", "Si 0.300 0.672 2.482", "F 1.297 -1.588 -0.206", "N -2.462 1.229 0.151", "O -2.088 -2.695 1.335", "O -2.418 -1.665 -1.258", "O 0.564 -3.307 1.761", "H 3.172 -0.181 0.093", "H 3.096 2.720 -1.649", "H 4.656 2.017 0.034", "H 2.627 3.133 0.662", "H 0.418 -1.249 -2.370", "H -1.487 1.597 -2.835", "H 0.767 1.784 -3.645", "H -0.653 0.026 -4.450", "H -1.312 0.668 0.574", "H 0.683 2.087 2.314", "H 1.446 -0.123 2.976", "H -0.831 0.556 3.432", "H -3.098 1.474 0.914", "H -2.931 0.546 -0.451", "H -0.613 -0.903 1.050", "H -2.284 2.071 -0.401", "H -1.166 -2.958 1.574", "H -2.403 -2.163 2.081", "H -1.586 -1.208 -1.490", "H -2.275 -1.994 -0.343", "H 0.924 -2.698 1.081", "H 0.909 -2.972 2.602"], "intermediate 2": ["F 0.562 1.334 -1.916", "Si -0.637 0.287 -1.292", "N -1.561 1.611 -0.651", "Si -3.180 1.501 -0.028", "N -0.819 -0.531 -2.799", "Si -1.944 -1.784 -3.192", "N 0.665 -0.429 -0.161", "Si 1.557 -1.872 -0.787", "F -1.754 -0.827 -0.563", "N 3.209 -0.429 2.788", "O -0.063 2.190 1.904", "O 2.450 1.472 1.027", "O -0.422 -0.494 2.550", "H -1.290 2.531 -0.998", "H -3.656 2.896 0.167", "H -3.223 0.812 1.285", "H -4.132 0.818 -0.941", "H -0.265 -0.171 -3.575", "H -3.360 -1.396 -2.965", "H -1.703 -3.047 -2.450", "H -1.779 -2.072 -4.642", "H 3.197 2.002 0.714", "H 0.573 -2.943 -1.024", "H 2.248 -1.459 -2.022", "H 2.524 -2.258 0.261", "H 3.850 -0.169 3.542", "H 1.361 0.310 0.078", "H 3.620 -1.238 2.317", "H 2.348 -0.757 3.232", "H -0.351 0.486 2.449", "H -0.567 2.086 1.070", "H 2.820 0.803 1.696", "H 0.875 2.072 1.623", "H -1.375 -0.671 2.548", "H 0.223 -0.662 0.754"], "saddle 3": ["F 2.695 -0.384 -0.941", "Si 1.123 -0.071 -0.699", "N 0.624 1.539 -0.874", "Si -0.241 2.286 -2.189", "N 0.361 -1.130 0.406", "Si 0.368 -2.873 0.382", "N 2.208 0.891 1.469", "Si 3.427 -0.183 2.116", "F 0.598 -0.692 -2.132", "N -2.497 -0.987 -2.928", "O -2.525 -0.593 -0.213", "O -2.354 1.757 1.116", "O -0.468 0.601 2.767", "H 0.814 2.168 -0.097", "H -0.275 3.739 -1.899", "H 0.445 2.059 -3.485", "H -1.632 1.790 -2.319", "H 0.174 -0.724 1.331", "H 1.682 -3.402 -0.063", "H 0.076 -3.341 1.757", "H -0.665 -3.403 -0.544", "H 1.387 1.010 2.075", "H 3.782 0.127 3.528", "H 4.646 -0.054 1.286", "H 2.917 -1.573 2.072", "H -1.494 -1.041 -3.119", "H -2.915 -1.854 -3.271", "H -1.188 1.043 2.254", "H -2.868 -0.229 -3.505", "H 2.571 1.820 1.244", "H -1.596 -0.819 -0.005", "H -2.582 -0.714 -1.211", "H -3.205 1.954 1.534", "H -2.519 0.954 0.555", "H -0.874 0.329 3.602"], "the products' complex": ["F 0.874 -0.919 0.050", "Si 0.943 0.814 -0.233", "N 2.370 0.637 -1.204", "Si 3.277 1.891 -1.956", "N 0.986 1.109 1.477", "Si 0.975 2.633 2.275", "N -1.537 -1.430 1.818", "Si -2.237 0.010 2.506", "F 0.953 2.537 -0.527", "N -1.469 -1.652 -2.178", "O 1.068 -2.970 -1.717", "O -0.569 0.684 -0.993", "O -3.148 -2.639 -0.123", "H 2.738 -0.306 -1.309", "H 4.438 1.250 -2.633", "H 3.819 2.895 -1.002", "H 2.520 2.642 -2.994", "H -4.028 -2.235 -0.088", "H 2.136 3.500 1.939", "H -0.254 3.430 2.013", "H 1.032 2.369 3.739", "H 1.156 -2.244 -1.063", "H -3.515 -0.396 3.146", "H -1.410 0.684 3.542", "H -2.510 0.971 1.415", "H -2.628 -2.193 0.607", "H -0.629 -2.260 -2.219", "H 1.053 0.292 2.080", "H -1.882 -1.553 -3.110", "H 1.772 -2.811 -2.364", "H -0.904 1.530 -1.322", "H -0.682 -1.296 1.268", "H -1.374 -2.192 2.480", "H -2.166 -2.062 -1.515", "H -1.168 -0.718 -1.806"]}, "run_times": ["search by a learned potential (OrbMol-v2) plus a model of solvation (35 atoms): 1,064 s on 32 vCPUs (AMD EPYC).", "convergence of saddles, with the descents to their ends, by B3LYP-D4 in C-PCM water, in PySCF, 3 runs (35 atoms): 820 to 1,382 s each on 16 vCPUs (AMD EPYC, Intel Xeon).", "relaxation of the lowest candidates by B3LYP-D4 in C-PCM water, in PySCF, 4 runs (35 atoms): 617 to 813 s each on 16 vCPUs (AMD EPYC, Intel Xeon).", "vibrations by B3LYP-D4 in C-PCM water, in PySCF, 7 runs (35 atoms): 988 to 1,321 s each on 32 vCPUs (AMD EPYC, Intel Xeon).", "search by a learned potential (OrbMol-v2) plus a model of solvation, 3 runs (15 to 20 atoms): 138 to 397 s each on 16 vCPUs (AMD EPYC, Intel Xeon).", "relaxation of the lowest candidates by B3LYP-D4 in C-PCM water, in PySCF (20 atoms): 279 s on 8 vCPUs (AMD EPYC).", "vibrations by B3LYP-D4 in C-PCM water, in PySCF, 2 runs (15 to 20 atoms): 170 to 279 s each on 16 vCPUs (AMD EPYC).", "relaxation of the lowest candidates by B3LYP-D4 in C-PCM water, in PySCF, 4 runs (2 to 15 atoms): 12 to 218 s each on 4 vCPUs (AMD EPYC).", "vibrations by B3LYP-D4 in C-PCM water, in PySCF, 3 runs (2 to 15 atoms): 7 to 250 s each on 4 vCPUs (AMD EPYC).", "search by a learned potential (OrbMol-v2) plus a model of solvation, 2 runs (2 to 7 atoms): 11 to 22 s each on 4 vCPUs (AMD EPYC).", "def2-TZVPD single points in PySCF, in four functionals in SMD water, and in ωB97M-V also in C-PCM and a vacuum, 7 runs (35 atoms): 846 to 1,079 s each on 8 vCPUs (AMD EPYC).", "def2-TZVPD single points in PySCF, in four functionals in SMD water, and in ωB97M-V also in C-PCM and a vacuum, 5 runs (2 to 20 atoms): 11 to 386 s each on 4 vCPUs (AMD EPYC)."]}